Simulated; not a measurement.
{"formula": "K2LiNp3S8", "space_group": "P1", "property": "electric field gradients and quadrupole couplings", "method": {"name": "r²SCAN+rVV10", "program": "dft", "known_error": "In our tests on 74 crystals, none a known magnet or with a U, 83 quadrupole couplings lay typically 10% from the measured ones, but small ones can be far off, and in four salts with nearly degenerate d orbitals Fe's Mössbauer splittings were mostly 1.6 to 3 times too large."}, "notes": ["The gradients are for atoms at rest. Vzz is the tensor's principal value of largest size. A coupling is the size of eQVzz/h, for the isotope's tabulated quadrupole moment Q (Stone, IAEA, INDC(NDS)-0833, 2021). A site's number counts its element's sites in the structure's order.", "Spin–orbit coupling is left out, which can move the gradients at and beside Np. In our tests it moved some heavy elements' by next to nothing, and Bi's in Bi₂Se₃ by over half.", "The gradients are those of the magnetic state, whose order, uneven filling of the orbitals or slight distortion can give a site a gradient or an asymmetry that the structure's symmetry forbids. Where it makes a site's atoms differ, the largest is given. An NQR line leaves out the hyperfine field of that order, which would split it.", "The remaining notes are on the crystal's structure and ground state.", "A partly filled 5f shell has several states in r²SCAN, and a calculation can end in one that is up to 0.1 eV per atom above the lowest, with another gap and another ranking of the magnetic orders. An order of the 5f electrons can distort a crystal far more here than it really does: in our tests it strained a cubic one by 3.5%.", "The ground state's moments on neptunium are the spins alone, without the orbital moments that spin–orbit coupling brings. The real moments on neptunium, and their order, may be quite different, or they may vanish.", "r²SCAN puts the filled 5f levels of neptunium too high and the empty ones too low, so the real gap may be much wider than r²SCAN's.", "r²SCAN+rVV10 can choose the wrong magnetic order, or give one to a crystal that really has none."], "caution": "Some of these results are doubtful; see the notes after them.", "values": {"sites": {"K1": {"Vzz_1e21_V_per_m2": -2.67, "asymmetry": 0.05, "isotope": "39K", "quadrupole_coupling_size_MHz": 3.89, "highest_NQR_line_MHz": 1.95}, "K2": {"Vzz_1e21_V_per_m2": -2.24, "asymmetry": 0.4, "isotope": "39K", "quadrupole_coupling_size_MHz": 3.26, "highest_NQR_line_MHz": 1.67}, "Li": {"Vzz_1e21_V_per_m2": 0.078, "asymmetry": 0.55, "Vzz_axis": "at 88° to its shortest bond (to S)", "isotope": "7Li", "quadrupole_coupling_size_MHz": 0.076, "highest_NQR_line_MHz": 0.04}, "Np1": {"Vzz_1e21_V_per_m2": null}, "Np2": {"Vzz_1e21_V_per_m2": null}, "Np3": {"Vzz_1e21_V_per_m2": null}, "S1": {"Vzz_1e21_V_per_m2": -1.48, "asymmetry": 0.97, "isotope": "33S", "quadrupole_coupling_size_MHz": 2.48, "highest_NQR_line_MHz": 1.42}, "S2": {"Vzz_1e21_V_per_m2": -0.74, "asymmetry": 0.94, "isotope": "33S", "quadrupole_coupling_size_MHz": 1.23, "highest_NQR_line_MHz": 0.702}, "S3": {"Vzz_1e21_V_per_m2": -0.94, "asymmetry": 0.45, "isotope": "33S", "quadrupole_coupling_size_MHz": 1.58, "highest_NQR_line_MHz": 0.815}, "S4": {"Vzz_1e21_V_per_m2": 1.36, "asymmetry": 0.87, "isotope": "33S", "quadrupole_coupling_size_MHz": 2.28, "highest_NQR_line_MHz": 1.28}, "S5": {"Vzz_1e21_V_per_m2": 1.41, "asymmetry": 0.57, "isotope": "33S", "quadrupole_coupling_size_MHz": 2.37, "highest_NQR_line_MHz": 1.25}, "S6": {"Vzz_1e21_V_per_m2": 1.52, "asymmetry": 0.92, "isotope": "33S", "quadrupole_coupling_size_MHz": 2.56, "highest_NQR_line_MHz": 1.45}, "S7": {"Vzz_1e21_V_per_m2": 1.3, "asymmetry": 0.91, "isotope": "33S", "quadrupole_coupling_size_MHz": 2.18, "highest_NQR_line_MHz": 1.23}, "S8": {"Vzz_1e21_V_per_m2": 1.56, "asymmetry": 0.16, "isotope": "33S", "quadrupole_coupling_size_MHz": 2.62, "highest_NQR_line_MHz": 1.31}}}, "structure": {"cell": {"a": 7.955, "b": 7.962, "c": 8.722, "alpha": 94.12, "beta": 112.56, "gamma": 119.69}, "sites": [["K", "1a", 0, 0, 0], ["K", "1a", 0.2662, 0.6669, 0.9415], ["Li", "1a", 0.2934, 0.1796, 0.4862], ["Np", "1a", 0.2568, 0.6674, 0.4394], ["Np", "1a", 0.7578, 0.6676, 0.4346], ["Np", "1a", 0.7618, 0.1735, 0.4377], ["S", "1a", 0.1848, 0.8843, 0.6283], ["S", "1a", 0.201, 0.4036, 0.6165], ["S", "1a", 0.3217, 0.9368, 0.267], ["S", "1a", 0.3295, 0.4546, 0.2505], ["S", "1a", 0.7049, 0.9059, 0.6211], ["S", "1a", 0.7329, 0.431, 0.627], ["S", "1a", 0.7889, 0.9124, 0.2496], ["S", "1a", 0.8083, 0.4318, 0.2466]], "relaxed_in": "r²SCAN+rVV10", "starting_structure": "a calculated one from the Alexandria database"}, "ground_state": {"method": "r²SCAN+rVV10", "program": "dft", "energy_above_hull_meV_per_atom": 106, "magnetic_order": "ferromagnetic", "kind_of_order_is_decided_in_this_method": false}, "notes_on_the_results": {"notes": ["In 10²¹ V/m², Vzz comes out as +25.0 (asymmetry 0.28) at Np1, +17.8 (asymmetry 0.58) at Np2 and +25.1 (asymmetry 0.28) at Np3. That isn't given as a value, since the f shell may be partly filled, and this calculation can't be relied on for which of its orbitals are filled.", "Where the asymmetry is near 1, Vzz's sign and axis say little.", "The remaining notes are on the crystal's structure and ground state.", "The crystal's relaxation began in space group R3m with 14 atoms in the primitive cell, and didn't keep that symmetry.", "The magnetic order is undecided, since an order that lay near or below parallel spins in rougher runs has no final run on this structure.", "Relaxing the crystal in its magnetic order failed or led to another order, so its structure is not its own minimum."]}, "run_times": {"this_property": ["r²SCAN+rVV10 single point with electric field gradients (28 atoms, 48 k-points, spin-polarised): 22 min on 16 vCPUs (AMD EPYC)."]}}